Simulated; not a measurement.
{"formula": "La2Mo2O7", "space_group": "Pnnm", "property": "Raman spectrum", "method": {"name": "harmonic modes at Γ, from force constants by displacements in r²SCAN+U", "program": "The DFT code, with our own scripts for the modes and their symmetries", "known_error": "In our tests on 11 magnets with a gap, ten of them with a U, half of 62 measured Raman lines were met within 1.2%, and nine in ten within 3.8%."}, "notes": ["Only a few kinds of bond are examined in naming a mode's motion, so it may also stretch others.", "The magnetic order has less symmetry than the atoms, and the modes are averaged over its domains, so any splitting that it causes is left out.", "Scattering by magnons is left out.", "Wavevectors q are in the reciprocal axes of the conventional cell.", "The remaining notes are on the crystal's structure and ground state.", "A real form can lie above another if it is made at high pressure or temperature. DFT can also misrank two forms, as r²SCAN puts rutile above anatase, and hcp Co above bcc.", "The gap in r²SCAN+U may be too narrow, but a U on Mo or W can also open a gap in a crystal that is really a metal.", "r²SCAN+U can choose the wrong magnetic order, or give one to a crystal that really has none."], "caution": "Some of these results are doubtful; see the notes after them.", "values": {"lines_allowed_by_symmetry": 30, "strongest_line_cm-1": null, "strongest_line_percent_of_area": null, "strongest_line_efficiency_1e-9_per_cm_per_sr": null, "total_efficiency_1e-9_per_cm_per_sr": null, "lines": [{"frequency_cm-1": 68, "symmetry": "Ag", "kinetic_energy_and_motion": "La 81%"}, {"frequency_cm-1": 76, "symmetry": "B2g", "kinetic_energy_and_motion": "La 96%"}, {"frequency_cm-1": 86, "symmetry": "B3g", "kinetic_energy_and_motion": "La 89%"}, {"frequency_cm-1": 112, "symmetry": "B1g", "kinetic_energy_and_motion": "La 84%"}, {"frequency_cm-1": 113, "symmetry": "B3g", "kinetic_energy_and_motion": "Mo 77%"}, {"frequency_cm-1": 120, "symmetry": "Ag", "kinetic_energy_and_motion": "La 83%"}, {"frequency_cm-1": 123, "symmetry": "B2g", "kinetic_energy_and_motion": "Mo 88%"}, {"frequency_cm-1": 143, "symmetry": "B1g", "kinetic_energy_and_motion": "La 69%, Mo 19%"}, {"frequency_cm-1": 176, "symmetry": "Ag", "kinetic_energy_and_motion": "Mo 48%, O 34%, La 18%"}, {"frequency_cm-1": 189, "symmetry": "B1g", "kinetic_energy_and_motion": "Mo 36%, La 34%, O 30%"}, {"frequency_cm-1": 226, "symmetry": "B2g", "kinetic_energy_and_motion": "O 98%"}, {"frequency_cm-1": 241, "symmetry": "Ag", "kinetic_energy_and_motion": "O 51%, Mo 39%"}, {"frequency_cm-1": 246, "symmetry": "B1g", "kinetic_energy_and_motion": "Mo 55%, O 40%"}, {"frequency_cm-1": 272, "symmetry": "B3g", "kinetic_energy_and_motion": "O 99%"}, {"frequency_cm-1": 291, "symmetry": "B3g", "kinetic_energy_and_motion": "O 90%"}, {"frequency_cm-1": 315, "symmetry": "B1g", "kinetic_energy_and_motion": "O 70%, Mo 29%"}, {"frequency_cm-1": 319, "symmetry": "B2g", "kinetic_energy_and_motion": "O 94%"}, {"frequency_cm-1": 324, "symmetry": "Ag", "kinetic_energy_and_motion": "O 68%, Mo 27%"}, {"frequency_cm-1": 352, "symmetry": "Ag", "kinetic_energy_and_motion": "O 90%"}, {"frequency_cm-1": 359, "symmetry": "B1g", "kinetic_energy_and_motion": "O 94%"}, {"frequency_cm-1": 385, "symmetry": "Ag", "kinetic_energy_and_motion": "O 85%; stretches Mo–O"}, {"frequency_cm-1": 397, "symmetry": "Ag", "kinetic_energy_and_motion": "O 70%, Mo 29%"}, {"frequency_cm-1": 403, "symmetry": "B1g", "kinetic_energy_and_motion": "O 84%, Mo 16%; stretches Mo–O"}, {"frequency_cm-1": 455, "symmetry": "B1g", "kinetic_energy_and_motion": "O 78%, Mo 19%; stretches Mo–O"}, {"frequency_cm-1": 495, "symmetry": "Ag", "kinetic_energy_and_motion": "O 94%; stretches Mo–O"}, {"frequency_cm-1": 559, "symmetry": "B2g", "kinetic_energy_and_motion": "O 96%; stretches Mo–O"}, {"frequency_cm-1": 559, "symmetry": "B3g", "kinetic_energy_and_motion": "O 96%; stretches Mo–O"}, {"frequency_cm-1": 588, "symmetry": "B1g", "kinetic_energy_and_motion": "O 97%; stretches Mo–O"}, {"frequency_cm-1": 608, "symmetry": "Ag", "kinetic_energy_and_motion": "O 97%; stretches Mo–O"}, {"frequency_cm-1": 619, "symmetry": "B1g", "kinetic_energy_and_motion": "O 93%; stretches Mo–O"}], "optical_modes_by_where_symmetry_allows_them": {"Raman": "10Ag + 10B1g + 5B2g + 5B3g", "infrared": "5B1u + 11B2u + 11B3u", "neither Raman nor infrared": "6Au"}}, "structure": {"cell": {"a": 6.041, "b": 12.414, "c": 3.929}, "sites": [["La", "4g", 0.3973, 0.3445, 0], ["Mo", "4g", 0.311, 0.0534, 0], ["O", "2a", 0, 0, 0], ["O", "4g", 0.1459, 0.201, 0], ["O", "4g", 0.2295, 0.5438, 0], ["O", "4g", 0.3882, 0.884, 0]], "relaxed_in": "r²SCAN+U (U = 2.7 eV on Mo)", "starting_structure": "a measured one from the Crystallography Open Database"}, "ground_state": {"method": "r²SCAN+U", "program": "dft", "energy_above_hull_meV_per_atom": 67, "magnetic_order": "antiferromagnetic"}, "notes_on_the_results": {"notes": ["The lines' areas aren't calculated. The DFT code gives a magnet's only in a GGA, and in PBEsol without a U this one has no gap, or almost none.", "Its harmonic spectrum, by frozen waves, has a mode of 37i cm⁻¹ at q = (1/2, 0, 1/2), so the crystal may distort at 0 K, and all of this is for the undistorted structure.", "The remaining notes are on the crystal's structure and ground state.", "The crystal lies 67 meV per atom above another structure of this formula, one built by analogy with a form of Sm₂Mo₂O₇, in space group I4_1/a.", "A U works against bonds between atoms of Mo or W, and favours moments in their place: in our tests with r²SCAN, it removed the pairs of MoO₂'s measured structure, and took the real La₂Mo₂O₇ from 9 to 67 meV per atom above the hull. This crystal has such bonds, so its energy above the hull is probably too high. Here such atoms have moments and lie near enough to bond, so those moments, the structure and any gap may be false."]}, "run_times": {"this_property": ["r²SCAN+U finite-difference Γ-point phonons with their ground state (44 atoms, 48 k-points, spin-polarised): 3.2 h on 16 vCPUs (AMD EPYC).", "PBEsol single point (44 atoms, 16 k-points, spin-polarised): 92 s on 4 vCPUs (AMD EPYC).", "Together these used 52 vCPU-hours."]}}